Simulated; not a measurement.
{"series": "Defects on a site of Ti in rock-salt TiC", "what_changes": "the guest", "about": "These values are gathered from the members' own records, and the series may have further members that aren't given here. A pair of members is compared in the methods that have both. The methods disagree on it if two put it in opposite orders, each by more than any stated margin, and it's otherwise too close to tell if one is within that margin. Signs are counted likewise. A percentage is null where the mean size is within the margin. Agreement between methods doesn't show that they're right.", "quantities": [{"quantity": "the relaxation volume, in Å³", "methods_and_checks": ["Plane-wave PAW DFT, from supercells' stresses, with each method on its own lattice. On about 4×4×4 k-points the main method (PBEsol, or RPBE in Fe, Co and Ni) missed 63 measured volumes of solutes and vacancies in elemental metals by just over 25% of their mean size on average, with every clear sign right, which narrowly fails a mark that was set beforehand. It was worst in iron and for both vacancies that were checked, whose contractions came out about twice the measured ones. No compound was checked. The series' departures from straight lines depend on the k-mesh, and are unsure."], "members": [{"member": "Ag on a site of Ti", "PBEsol": 3.1, "r²SCAN": 3.3, "RPBE": 3.8}, {"member": "Au on a site of Ti", "PBEsol": 3.3, "r²SCAN": 3.2, "RPBE": 3.7}, {"member": "Be on a site of Ti", "PBEsol": -1.6, "r²SCAN": -1.2, "RPBE": -1.3}, {"member": "Cd on a site of Ti", "PBEsol": 6.6, "r²SCAN": 7.0, "RPBE": 7.6}, {"member": "Co on a site of Ti", "PBEsol": -3.8, "r²SCAN": -3.8, "RPBE": -3.7}, {"member": "Cr on a site of Ti", "PBEsol": -4.1, "r²SCAN": -2.8, "RPBE": -3.7}, {"member": "Cu on a site of Ti", "PBEsol": -0.9, "r²SCAN": -0.8, "RPBE": -0.4}, {"member": "Fe on a site of Ti", "PBEsol": -3.7, "r²SCAN": -3.3, "RPBE": -3.6}, {"member": "Ga on a site of Ti", "PBEsol": 1.5, "r²SCAN": 1.3, "RPBE": 1.8}, {"member": "Ge on a site of Ti", "PBEsol": 0.8, "r²SCAN": 0.4, "RPBE": 0.9}, {"member": "Hf on a site of Ti", "PBEsol": 5.1, "r²SCAN": 5.1, "RPBE": 5.4}, {"member": "In on a site of Ti", "PBEsol": 7.3, "r²SCAN": 7.4, "RPBE": 7.9}, {"member": "Ir on a site of Ti", "PBEsol": -0.4, "r²SCAN": -0.7, "RPBE": -0.6}, {"member": "Li on a site of Ti", "PBEsol": 0.6, "r²SCAN": 0.9, "RPBE": 1.0}, {"member": "Mg on a site of Ti", "PBEsol": 2.7, "r²SCAN": 2.7, "RPBE": 3.0}, {"member": "Mn on a site of Ti", "PBEsol": -3.3, "r²SCAN": -2.6, "RPBE": -3.0}, {"member": "Nb on a site of Ti", "PBEsol": 2.5, "r²SCAN": 2.4, "RPBE": 2.3}, {"member": "Ni on a site of Ti", "PBEsol": -2.9, "r²SCAN": -2.9, "RPBE": -2.7}, {"member": "P on a site of Ti", "PBEsol": -2.8, "r²SCAN": -3.4, "RPBE": -2.9}, {"member": "Pd on a site of Ti", "PBEsol": 0.9, "r²SCAN": 0.9, "RPBE": 1.2}, {"member": "Pt on a site of Ti", "PBEsol": 1.1, "r²SCAN": 1.0, "RPBE": 1.2}, {"member": "Re on a site of Ti", "PBEsol": -1.2, "r²SCAN": -1.7, "RPBE": -1.7}, {"member": "Rh on a site of Ti", "PBEsol": -0.5, "r²SCAN": -0.5, "RPBE": -0.4}, {"member": "Ru on a site of Ti", "PBEsol": -1.3, "r²SCAN": -1.5, "RPBE": -1.4}, {"member": "S on a site of Ti", "PBEsol": 2.0, "r²SCAN": 2.7, "RPBE": 2.7}, {"member": "Sb on a site of Ti", "PBEsol": 6.0, "r²SCAN": 5.7, "RPBE": 6.3}, {"member": "Sc on a site of Ti", "PBEsol": 4.0, "r²SCAN": 4.3, "RPBE": 4.4}, {"member": "Si on a site of Ti", "PBEsol": -2.7, "r²SCAN": -3.2, "RPBE": -3.1}, {"member": "Sn on a site of Ti", "PBEsol": 6.6, "r²SCAN": 6.4, "RPBE": 7.0}, {"member": "Ta on a site of Ti", "PBEsol": 2.4, "r²SCAN": 2.2, "RPBE": 2.2}, {"member": "W on a site of Ti", "PBEsol": 0.1, "r²SCAN": -0.3, "RPBE": -0.3}, {"member": "Y on a site of Ti", "PBEsol": 10.2, "r²SCAN": 10.8, "RPBE": 11.0}, {"member": "Zn on a site of Ti", "PBEsol": 1.7, "r²SCAN": 1.9, "RPBE": 2.3}, {"member": "Zr on a site of Ti", "PBEsol": 6.1, "r²SCAN": 6.4, "RPBE": 6.3}, {"member": "a vacancy of Ti", "PBEsol": -1.0, "r²SCAN": -0.4, "RPBE": -0.5}, {"member": "vanadium on a site of Ti", "PBEsol": -2.7, "r²SCAN": -2.9, "RPBE": -2.9}], "agreement": {"margin": 0.7, "all methods": {"on_each_member's_sign": {"agree": 29, "disagree": 0, "too_close_to_tell": 7}, "on_each_pair's_order": {"agree": 537, "disagree": 0, "too_close_to_tell": 93}}, "r²SCAN against PBEsol": {"on_each_member's_sign": {"agree": 30, "disagree": 0, "too_close_to_tell": 6}, "on_each_pair's_order": {"agree": 541, "disagree": 0, "too_close_to_tell": 89}, "mean_difference": 0.0639, "mean_absolute_difference_as_percent_of_the_mean_size": 10.1, "mean_absolute_difference_in_changes_between_members_as_percent_of_their_mean_size": 10.8}, "RPBE against PBEsol": {"on_each_member's_sign": {"agree": 30, "disagree": 0, "too_close_to_tell": 6}, "on_each_pair's_order": {"agree": 547, "disagree": 0, "too_close_to_tell": 83}, "mean_difference": 0.225, "mean_absolute_difference_as_percent_of_the_mean_size": 11.8, "mean_absolute_difference_in_changes_between_members_as_percent_of_their_mean_size": 9.7}}}]}